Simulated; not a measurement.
{"film": "amorphous In–Ga oxide (In:Ga = 1:5)", "defect": "an oxygen vacancy", "method": "Plane-wave PAW DFT in VASP 6.6.1, with the potentials In_d, Ga_d_GW, Zn, O and H, at 450 eV, in a periodic amorphous cell of about 72 metal atoms, made self-consistent at the one k-point (¼, ¼, ¼). Each run begins with a rough one in PBEsol, which in a charged cell gives a BRMIX warning, as it starts from neutral atoms. Every run is a single point at a structure that r²SCAN relaxed in our DFT code, in a cell that a learned potential had quenched. A defect's structure is a minimum from a search about one site. It needn't be the lowest there, nor its charge the stable one. The cell has one defect for about 100 O, and a uniform background cancels any charge. Its O are matched to the perfect film's by the least movement, which also names any vacant site, and a distance from the defect is from the nearest of that site and its H. r²SCAN and LAK are meta-GGAs, and HSE06 is a screened hybrid. A quadrupole coupling, as NMR sees it, is C_Q = eQV_zz/h, where V_zz is the largest principal value in size of the electric field gradient at the nucleus, with the atoms at rest and no spin. η is that tensor's asymmetry, from 0 to 1, and near 1 the sign of C_Q means little. Q is 2.85783 for ²H, −25.58 for ¹⁷O, 772 for ¹¹⁵In, 107 for ⁷¹Ga and 122 for ⁶⁷Zn, in mb (Pyykkö, Mol. Phys. 116, 1328, 2018), the last good to 8%. The cores are frozen, so their polarisation is left out. The atoms described are any H, any hydroxyl's O, the nearest metal to any H on metal and, where electrons are trapped, the nearby metal or pair of metals whose spheres gain most s electrons in r²SCAN. Beside an H, those must also match the metals that hold the electrons in our DFT code. If that leaves no O or no metal, the most changed one is added, which is that within 4 Å whose 1s level the defect moves most, up or down. In, Ga and Zn count as bonded to O within 2.65, 2.35 and 2.5 Å, and to H within 2.45, 2.2 and 2.25, and H to O within 1.3.", "film's_making": "The film is modelled by 8 cubic, periodic and stoichiometric cells of 180 atoms, with no surface and no hydrogen of their own. A learned potential cooled each from a melt, at 10 K/ps from 1,900 to 700 K, at no pressure. r²SCAN relaxed the cells to zero pressure, though a cube keeps a shear stress of about 1 GPa, and aged them: it put a vacancy (neutral, and +2) or a proton at each O, or a hydride beside each metal atom, relaxed, undid that and relaxed again, and kept any form that was over 0.04 eV lower with no O–O or metal–metal bond. A wider search can still find lower ones. A sputtered or ALD film isn't made so, and its structure may differ.", "known_errors": "Against PySCF's r²SCAN with all electrons in 11 small molecules, the gradients at In, Ga and Zn were on average 10 to 12% too small with the usual potentials, and 2 to 4% with semicore ones, which free the next s and p shells. With either they were about 4% too small at O, and 3% too large at H. In four cells of amorphous InGaZnO₄, semicore potentials raised In's by 10%, Ga's by 9% and Zn's by 4%. No value here is corrected for that. In five defects' cells with the usual potentials, a cutoff of 600 eV or four k-points moved an element's in r²SCAN by under 1% on average. No larger cell was tried, and no second code has repeated a film.", "lab_check": "Against seven measured couplings of Zn, Ga and O in crystalline oxides and hydroxides, r²SCAN's median miss was 20%, which misses our bar of 15%, LAK's 20% and HSE06's 18%. r²SCAN's were 20 to 26% too small at three Ga, 43% at the one Zn, and up to 17% too large at three O. With semicore potentials, which we tried afterwards, its median miss was 18%. We found none at In or H, or in a film.", "series": "Quadrupole couplings: oxygen vacancies in amorphous In–Ga oxide (In:Ga = 1:5)", "cell": {"name": "cell 5, site 119", "atoms_with_no_defect": "In12 Ga60 O108", "side_Å": 12.96, "film's_density_g/cm³": 5.5}, "charge": "+2", "metals_about_the_vacant_site_in_the_perfect_film": "InGa2", "atoms_within_4_Å_of_the_defect_or_described_below,_by_their_numbers_in_this_cell,_xyz_in_Å": "the vacant site: 0.00 0.00 0.00; Ga 51: -0.91 1.66 -0.82; O 137: -2.18 0.21 -0.50; In 6: -1.66 -0.91 1.29; O 130: 0.73 2.33 -1.12; O 107: -1.04 0.81 2.55; O 158: -0.06 -1.68 2.37; O 113: 1.67 0.62 2.38; Ga 69: 2.76 -0.32 1.27; O 94: 3.02 0.38 -0.46; O 117: 0.98 0.06 -2.99; O 122: -1.76 2.65 0.53; O 109: -2.17 -2.63 0.11; Ga 28: 0.30 -0.18 3.52; In 8: 2.49 1.62 -2.03; O 161: 3.06 -1.94 0.53; Ga 61: -1.07 2.66 2.29; O 128: -1.09 -2.41 -2.57; Ga 65: -0.40 -0.98 -3.55; O 172: -1.65 2.44 -2.31; In 11: -2.89 -1.74 -1.66", "nuclei": [{"nucleus": "¹⁷O of atom 137", "is": "the most changed O within 4 Å", "neighbours_(and_how_many_O_each_metal_has)": "Ga at 1.96 Å (4 O), Ga at 1.97 Å (4 O), In at 2.18 Å (5 O), In at 2.38 Å (6 O)", "from_the_defect_Å": 2.25, "in_the_perfect_film": "Ga at 1.81 Å (4 O), In at 2.15 Å (6 O), In at 2.15 Å (6 O)", "moved_from_there_Å": 0.45, "in_the_perfect_film_in_r²SCAN": {"C_Q_MHz": 3.85, "η": 0.97}, "C_Q_MHz": {"r²SCAN": 3.65, "LAK": 3.55, "HSE06": 3.72}, "η": {"r²SCAN": 0.67, "LAK": 0.74, "HSE06": 0.63}}, {"nucleus": "¹¹⁵In of atom 6", "is": "the most changed metal within 4 Å", "neighbours": "O at 2.06, 2.08, 2.15, 2.18 and 2.23 Å; nearest metal Ga at 3.06 Å", "from_the_defect_Å": 2.29, "in_the_perfect_film": "O at 2.10, 2.13, 2.14, 2.15, 2.21 and 2.36 Å; nearest metal Ga at 3.14 Å", "moved_from_there_Å": 0.16, "in_the_perfect_film_in_r²SCAN": {"C_Q_MHz": 185, "η": 0.46}, "C_Q_MHz": {"r²SCAN": 191, "LAK": 187, "HSE06": 203}, "η": {"r²SCAN": 0.67, "LAK": 0.68, "HSE06": 0.66}}], "other_atoms_within_4_Å": {"columns": "the atom (and its neighbours), its distance from the defect in Å, C_Q in MHz in the perfect film in r²SCAN, the same here in r²SCAN, LAK and HSE06, and η here in r²SCAN", "rows": ["Ga 51 (4 O) 2.06 20.1 -23.4 -23.3 -24.9 0.93", "O 130 (In2Ga) 2.69 -3.16 -5.59 -5.38 -5.66 0.52", "O 107 (InGa2) 2.87 4.04 4.94 4.60 5.16 0.46", "O 158 (InGa2) 2.91 4.11 4.43 4.07 4.62 0.52", "O 113 (Ga3) 2.97 6.64 6.33 5.96 6.53 0.07", "Ga 69 (4 O) 3.05 -16.2 -31.6 -31.8 -33.1 0.77", "O 94 (InGa2) 3.08 4.66 5.98 5.59 6.19 0.52", "O 117 (InGa2) 3.15 5.60 -5.54 -5.20 5.75 0.99", "O 122 (Ga3) 3.23 5.26 5.09 4.80 5.28 0.35", "O 109 (In2Ga) 3.41 5.74 6.24 5.82 6.49 0.43", "Ga 28 (5 O) 3.54 16.4 17.7 18.0 18.3 0.41", "In 8 (6 O) 3.60 243 244 242 254 0.39", "O 161 (Ga3) 3.66 -4.57 -5.15 -4.87 -5.27 0.71", "Ga 61 (4 O) 3.67 -10.2 13.2 13.2 13.5 0.82", "O 128 (InGa2) 3.69 6.22 6.08 5.64 6.34 0.37", "Ga 65 (4 O) 3.70 29.3 30.5 30.8 31.4 0.78", "O 172 (InGa2) 3.74 4.13 3.94 3.71 4.10 0.44", "In 11 (6 O) 3.76 224 371 364 389 0.28"]}, "run_times": ["r²SCAN ground state, with core levels and field gradients, in VASP, 2 runs (179 to 180 atoms): 542 to 736 s each on 16 vCPUs (AMD EPYC, Intel Xeon).", "LAK ground state, with core levels and field gradients, in VASP (179 atoms): 842 s on 16 vCPUs (Intel Xeon).", "HSE06 ground state, with core levels and field gradients, in VASP (179 atoms): 2,989 s on 16 vCPUs (AMD EPYC)."]}